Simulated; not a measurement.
{"formula": "MgTe", "space_group": "P6_3/mmc", "property": "relaxed structure and formation energy", "method": {"name": "r²SCAN+rVV10", "program": "dft", "known_error": "On compounds with a large volume per atom in our tests, it missed measured formation enthalpies by 0.06 eV per atom and volumes by 1.7% on average. Its competing phases and elements may have used one too. Put on one zero, their energies agreed within 0.13 meV per atom in nine of ten, but about one magnetic run in fifty ended in another state."}, "notes": ["A learned potential took the relaxation's first steps, and DFT finished it. No distortion of lower symmetry was looked for, except any that an order of spins or orbitals brings, so the crystal may be unstable against one.", "The values with spin–orbit coupling rest on a further run, with no atom moved. All the others leave it out.", "The hull is built from a list of measured and predicted phases of these elements, in the same method. Most of those were relaxed by a learned potential and then loosely by DFT, which in a few left the potential's cell as it was.", "The formation energy is relative to hcp Mg and trigonal Te.", "The relaxed crystal is itself among the listed phases, one from the Materials Project.", "The gap in r²SCAN+rVV10 is typically 20 to 30% too narrow, by our tests.", "With spin–orbit coupling a gap in r²SCAN+rVV10 is usually too narrow, so it needn't be nearer the real one than the gap without."], "structure": {"cell": {"a": 4.191, "c": 6.839}, "sites": [["Mg", "2a", 0, 0, 0], ["Te", "2c", "1/3", "2/3", 0.25]], "relaxed_in": "r²SCAN+rVV10", "before_relaxation": {"source": "a calculated one from the Open Quantum Materials Database", "space_group": "P6_3/mmc", "cell": {"a": 4.231, "c": 6.867}, "sites": [["Mg", "2a", 0, 0, 0], ["Te", "2c", "1/3", "2/3", 0.25]]}}, "values": {"formation_energy_eV_per_atom": -1.006, "energy_above_hull_meV_per_atom": 23, "cohesive_energy_eV_per_atom": 3.17, "band_gap_eV": 1.38, "gap_is_direct": false, "least_direct_gap_eV": 2.79, "density_g_per_cm3": 4.85, "volume_Å3_per_atom": 26.01, "magnetic_order": "none", "formation_energy_with_spin_orbit_eV_per_atom": -0.997, "band_gap_with_spin_orbit_eV": 1.13, "least_direct_gap_with_spin_orbit_eV": 2.55, "dimensions_of_bonding": 3, "is_polar": false, "nearest_neighbours_Å": {"Mg–Te": 2.96}, "neighbours": {"Mg": "6 Te at 2.96 Å [MgTe₆ octahedron]", "Te": "6 Mg at 2.96 Å"}, "shortest_distances_of_other_pairs_Å": {"Mg–Mg": 3.42}, "lowest_mixture_of_other_formulas": [{"formula": "MgTe2", "space_group": "Pa-3", "share_of_atoms": 0.75, "formation_energy_eV_per_atom": -0.716, "structure_is_from": "the Materials Project"}, {"formula": "Mg", "share_of_atoms": 0.25}], "energy_above_that_mixture_meV_per_atom": -470}, "measured": ["Measured on MgTe (phase not stated): band gap 3.49 eV.", "Measured on MgTe (F-43m): band gap 3.5 eV (quoted in the Experimental column of Table 1).", "Measured on MgTe (zincblende, F-43m): band gap 3.4 eV (direct, low temperature).", "Measured on MgTe (F-43m): band gap 3.6 eV.", "Measured on MgTe (phase not stated): cohesive energy 571 kJ/mol (heats of formation).", "Measured on MgTe (phase not stated): cohesive energy 132 kcal/mol, or 2.86 eV per atom (four-coordinate structure).", "Measured on MgTe (wurtzite, P63mc): density 3.85 g/cm³.", "Measured on MgTe (P63mc): formation enthalpy -208 kJ/mol, or -1.08 eV/atom (powder, tabulated experimental enthalpy).", "Measured on MgTe (phase not stated): formation enthalpy -209.3 kJ/mol (298.15 K).", "Measured on MgTe (P63mc): volume 32.42 Å³/atom (diffraction).", "Measured on MgTe (P63mc): volume 33.00 Å³/atom (diffraction)."], "notes_on_the_results": {"notes": ["Through its 6 Te, Mg shares faces with 2 Mg, edges with 6 Mg, and corners with 12 Mg (Mg–Te–Mg 132°).", "The crystal lies 23 meV per atom above another structure of this formula, a measured one (COD 1538744) in space group P6_3mc. That structure has a formation energy of −1.029 eV per atom and 33.2 Å³ per atom, and is listed with 4 atoms in its primitive cell. On its own mesh of k-points, that structure's gap is 3.2 eV in r²SCAN+rVV10.", "No moments survive from a start with parallel spins.", "The band gap is indirect, from Γ to K. The least direct gap lies at Γ."]}, "run_times": {"relaxation_and_ground_state": ["r²SCAN+rVV10 single point, 3 runs (4 atoms): from 4 s (75 k-points) to 9 s (144 k-points, spin-polarised) on 4 vCPUs (AMD EPYC), summing to 19 s.", "r²SCAN+rVV10 relaxation (4 atoms, 144 k-points, 4 steps): 5 s on 4 vCPUs (AMD EPYC).", "r²SCAN+rVV10 single point with band energies, 2 runs (4 atoms, 144 k-points): 4 s (bands at 21 k-points) and 6 s (bands at 65 k-points) on 4 vCPUs (AMD EPYC).", "r²SCAN+rVV10+SOC single point with band energies (4 atoms, 75 k-points, bands at 10 k-points): 5 s on 4 vCPUs (AMD EPYC).", "r²SCAN+rVV10+SOC single point with band energies (4 atoms, 75 k-points, with a search for the band edges over many further k-points): 3 s on 16 vCPUs (AMD EPYC).", "Together these used 3.4 vCPU-minutes."]}}